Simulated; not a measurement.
{"formula": "Ca6PdO8", "space_group": "Fm-3m", "property": "relaxed structure and formation energy", "method": {"name": "r²SCAN", "program": "dft", "known_error": "On oxides and halides in our tests, it missed measured formation enthalpies by 0.07 eV per atom and volumes by 1% on average. Its competing phases and elements may have used any of our builds. Put on one zero, their energies agreed within 0.13 meV per atom in nine of ten, but about one magnetic run in fifty ended in another state."}, "notes": ["A learned potential took the relaxation's first steps, and DFT finished it. No distortion of lower symmetry was looked for, except any that an order of spins or orbitals brings, so the crystal may be unstable against one.", "The hull is built from a list of measured and predicted phases of these elements, in the same method. Most of those were relaxed by a learned potential and then loosely by DFT, which in a few left the potential's cell as it was.", "In our tests the cohesive energies of 22 transition metals missed by 0.4 eV per atom on average, and a compound carries its elements' errors in proportion.", "A label such as O1 counts that element's sites, in the structure's order.", "The formation energy is relative to fcc Ca, fcc Pd (ferromagnetic in r²SCAN, unlike the real metal; the moments lower that metal by about 10 meV per Pd atom) and O₂ molecules.", "Our list of phases has no other structure of this formula, so none was compared.", "In our tests on compounds of Rh, Ir, Pd, Pt or Au with oxygen or a halogen, the gap in r²SCAN was typically 30 to 50% narrower than HSE06's, which may itself be too wide."], "values": {"formation_energy_eV_per_atom": -2.724, "energy_above_hull_meV_per_atom": 0, "cohesive_energy_eV_per_atom": 5.35, "band_gap_eV": 1.9, "gap_is_direct": true, "least_direct_gap_eV": 1.9, "density_g_per_cm3": 3.76, "volume_Å3_per_atom": 14.0, "magnetic_order": "none", "dimensions_of_bonding": 3, "is_polar": false, "nearest_neighbours_Å": {"Pd–O": 2.07, "Ca–O": 2.36}, "neighbours": {"Ca": "6 O (2 at 2.36 and 4 at 2.38 Å) [CaO₆ octahedron, angles 76 to 104°]", "Pd": "6 O at 2.07 Å [PdO₆ octahedron]", "O1": "6 Ca at 2.36 Å", "O2": "1 Pd at 2.07 Å and 4 Ca at 2.38 Å"}, "shortest_distances_of_other_pairs_Å": {"Ca–Ca": 3.34, "Ca–Pd": 3.34}, "lowest_mixture_of_other_formulas": [{"formula": "Ca4PdO6", "space_group": "R-3c", "share_of_atoms": 0.733, "formation_energy_eV_per_atom": -2.54, "structure_is_from": "the Materials Project"}, {"formula": "CaO", "space_group": "Fm-3m", "share_of_atoms": 0.267, "formation_energy_eV_per_atom": -3.219, "structure_is_from": "the Materials Project"}], "energy_above_that_mixture_meV_per_atom": -3}, "structure": {"cell": {"a": 9.435}, "sites": [["Ca", "24d", 0, 0.25, 0.25], ["Pd", "4a", 0, 0, 0], ["O", "8c", 0.25, 0.25, 0.25], ["O", "24e", 0.2195, 0, 0]], "relaxed_in": "r²SCAN", "before_relaxation": {"source": "a guess, made by putting other elements into another crystal's structure, and relaxing or resizing it with learned potentials", "space_group": "Fm-3m", "cell": {"a": 9.431}, "sites": [["Ca", "24d", 0, 0.25, 0.25], ["Pd", "4a", 0, 0, 0], ["O", "8c", 0.25, 0.25, 0.25], ["O", "24e", 0.2192, 0, 0]]}}, "notes_on_the_results": {"notes": ["Through its 6 O, Ca shares edges with 8 Ca and 2 Pd, and corners with 6 Ca (Ca–O–Ca 166 to 180°). Through its 6 O, Pd shares edges with 12 Ca.", "The relaxed crystal is itself among the listed phases, one built by analogy with a form of Mg₆MnO₈.", "No moments survive from a start with parallel spins.", "The band gap is direct, at X."]}, "run_times": {"relaxation_and_ground_state": ["The learned potential PET-MAD, first guess at the structure, which DFT may not use (15 atoms): 12 s on 4 vCPUs (Intel Xeon).", "r²SCAN single point, 2 runs (15 atoms): 8 s (6×6×6 k-mesh) and 9 s (4×4×4 k-mesh, spin-polarised) on 4 vCPUs (AMD EPYC).", "r²SCAN relaxation (15 atoms, 4×4×4 k-mesh, 4 steps): 7 s on 4 vCPUs (AMD EPYC).", "r²SCAN single point with band energies, 2 runs (15 atoms, 4×4×4 k-mesh): 8 s (bands at 20 k-points) and 8 s (bands at 3 k-points) on 4 vCPUs (AMD EPYC).", "Together these used 3.5 vCPU-minutes."]}}